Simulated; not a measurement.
{"formula": "SrThBr6", "space_group": "Pmma", "property": "one free layer's structure and bands, and the energy to peel it off the crystal", "method": {"name": "r²SCAN+rVV10, with HSE06 for the gap that is marked so", "program": "dft", "known_error": "In our tests its exfoliation energies lay within the wide scatter of measurements for three crystals and 35% under the one measurement for a fourth, the gaps of 11 monolayers were on average a fifth narrower than tunnelling spectra give on a substrate (which itself narrows them), and the ionisation energies of three dichalcogenides were within 0.15 eV of the usual values on a substrate, so that with the narrow gaps their affinities came out 0.4 to 0.6 eV too large, while wide-gap BN's ionisation energy was 1.5 eV too small. Those tests were all without HSE06."}, "notes": ["X lies along the layer's a, and Y along its b.", "The layer's other figures leave out spin–orbit coupling.", "The shortest contact between the crystal's layers is Br–Br.", "The layer was relaxed with about 14 Å of vacuum between its images, keeping its symmetry, and wasn't tested for distortions or unstable vibrations. Its cell is converged to about 0.3% by its stress, with any steps made between relaxations in fixed cells.", "The space group and the ground state are the bulk crystal's, as are the sizes of the errors in the later notes, though their warnings about the method hold for the layer too.", "The remaining notes are on the crystal's structure and ground state.", "The gap of a halide in r²SCAN+rVV10 is typically 25 to 35% too narrow, by our tests.", "With spin–orbit coupling a gap in r²SCAN+rVV10 is usually too narrow, so it needn't be nearer the real one than the gap without."], "caution": "Some of these results are doubtful; see the notes after them.", "values": {"exfoliation_energy_meV_per_Å2": 14.3, "exfoliation_energy_meV_per_atom": 36, "layer_band_gap_eV": 2.89, "layer_gap_is_direct": null, "layer_least_direct_gap_eV": 2.95, "layer_least_direct_gap_at": "Γ", "layer_band_gap_hse06_eV": 3.83, "layer_band_gap_with_spin_orbit_eV": 2.77, "layer_ionisation_energy_eV": 6.98, "layer_electron_affinity_eV": 4.08, "layer_magnetic_order": "none", "layer_thickness_between_outermost_nuclei_Å": 9.62, "layer_strain_when_freed_percent": {"least": -0.7, "greatest": 0.2}, "layer_spacing_in_the_crystal_Å": 11.78, "shortest_contact_between_layers_Å": 3.69}, "structure": {"free_layer": {"layer_group_in_its_standard_setting": "pmma", "cell": {"a": 4.356, "b": 9.231, "gamma": 90.0}, "columns": ["element", "x", "y", "height_Å"], "atoms": [["Sr", 0.0, 0.25, -2.815], ["Sr", 0.0, 0.75, 2.815], ["Th", 0.5, 0.75, -2.79], ["Th", 0.5, 0.25, 2.79], ["Br", 0.0, 0.75, -4.812], ["Br", 0.5, 0.0489, -4.168], ["Br", 0.5, 0.4511, -4.168], ["Br", 0.0, 0.5669, -1.615], ["Br", 0.0, 0.9331, -1.615], ["Br", 0.5, 0.25, -0.599], ["Br", 0.5, 0.75, 0.599], ["Br", 0.0, 0.0669, 1.615], ["Br", 0.0, 0.4331, 1.615], ["Br", 0.5, 0.5489, 4.168], ["Br", 0.5, 0.9511, 4.168], ["Br", 0.0, 0.25, 4.812]], "relaxed_in": "r²SCAN+rVV10"}, "bulk_crystal": {"cell": {"a": 9.215, "b": 4.387, "c": 11.785}, "sites": [["Sr", "2e", 0.25, 0, 0.2379], ["Th", "2f", 0.25, 0.5, 0.7657], ["Br", "2e", 0.25, 0, 0.592], ["Br", "2f", 0.25, 0.5, 0.0487], ["Br", "4i", 0.0672, 0, 0.8638], ["Br", "4j", 0.0491, 0.5, 0.3483]], "relaxed_in": "r²SCAN+rVV10", "starting_structure": "a calculated one from the Materials Project"}}, "ground_state": {"method": "r²SCAN+rVV10", "program": "dft", "energy_above_hull_meV_per_atom": 32, "magnetic_order": "none"}, "notes_on_the_results": {"notes": ["The layer's gap comes out indirect, with its valence top at Γ and its conduction bottom at X, but by under 0.1 eV, too little for the method to settle.", "In HSE06, by the DFT code, at the same positions and without spin–orbit coupling, the layer's gap is 3.83 eV, direct or nearly so. The crystal's gap in HSE06 is 3.81 eV.", "In the DFT code's r²SCAN+rVV10, the layer's gap is 2.77 eV with spin–orbit coupling and 2.89 eV without."]}, "run_times": {"this_property": ["r²SCAN+rVV10 single point, 8 runs (16 atoms): from 15 s to 29 s (both of those: 54 k-points) on 4 vCPUs (AMD EPYC), summing to 2.7 min.", "r²SCAN+rVV10 single point, 5 runs (16 atoms, 54 k-points): 6 to 11 s each on 16 vCPUs (AMD EPYC), summing to 45 s.", "r²SCAN+rVV10 relaxation in a fixed cell, 4 runs (16 atoms, 18 k-points, cell with vacuum, 6 steps): 13 to 22 s each on 16 vCPUs (AMD EPYC), summing to 68 s.", "r²SCAN+rVV10 single point with band energies, 4 runs (16 atoms, cell with vacuum): from 12 s (18 k-points, bands at 16 k-points) to 19 s (12 k-points, bands at 39 k-points) on 16 vCPUs (AMD EPYC), summing to 61 s.", "HSE06 single point with band energies, 2 runs (16 atoms): 23 s (30 k-points, bands at 1 k-point) and 30 s (8 k-points, bands at 2 k-points, cell with vacuum) on 32 vCPUs (AMD EPYC).", "r²SCAN+rVV10+SOC single point with band energies, 2 runs (16 atoms, 15 k-points, cell with vacuum): 43 s (bands at 14 k-points) and 47 s (with a search for the band edges over many further k-points) on 16 vCPUs (AMD EPYC).", "Together these used 1.8 vCPU-hours."]}}